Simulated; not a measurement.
{"formula": "CsK3Br4", "space_group": "Cmmm", "property": "electric field gradients and quadrupole couplings", "method": {"name": "r²SCAN+rVV10", "program": "dft", "known_error": "In our tests on 74 crystals, 83 quadrupole couplings of various elements lay typically 10% from the measured ones, and within 25% four times in five, though small ones can be far off."}, "notes": ["The gradients are for atoms at rest. Vzz is the tensor's principal value of largest size. A coupling is the size of eQVzz/h, for the isotope's tabulated quadrupole moment Q (Stone, IAEA, INDC(NDS)-0833, 2021). A site's number counts its element's sites in the structure's order.", "The remaining notes are on the crystal's structure and ground state.", "The gap of a halide in r²SCAN+rVV10 is typically 25 to 35% too narrow, by our tests."], "caution": "Some of these results are doubtful; see the notes after them.", "structure": {"cell": {"a": 9.562, "b": 13.461, "c": 4.733}, "sites": [["Cs", "2a", 0, 0, 0], ["K", "2b", 0.5, 0, 0], ["K", "4f", 0.25, 0.25, 0.5], ["Br", "4h", 0.2697, 0, 0.5], ["Br", "4i", 0, 0.2594, 0]], "relaxed_in": "r²SCAN+rVV10", "starting_structure": "a calculated one from the Alexandria database"}, "values": {"sites": {"Cs": {"Vzz_1e21_V_per_m2": 2.49, "asymmetry": 0.79, "isotope": "133Cs", "quadrupole_coupling_size_MHz": 0.207, "highest_NQR_line_MHz": 0.041}, "K1": {"Vzz_1e21_V_per_m2": -0.38, "asymmetry": 0.72, "isotope": "39K", "quadrupole_coupling_size_MHz": 0.55, "highest_NQR_line_MHz": 0.298}, "K2": {"Vzz_1e21_V_per_m2": -0.5, "asymmetry": 0.84, "isotope": "39K", "quadrupole_coupling_size_MHz": 0.734, "highest_NQR_line_MHz": 0.408}, "Br1": {"Vzz_1e21_V_per_m2": 3.03, "asymmetry": 0.16, "Vzz_axis": "along b (towards a neighbouring K)", "isotope": "79Br", "quadrupole_coupling_size_MHz": 22.6, "highest_NQR_line_MHz": 11.4}, "Br2": {"Vzz_1e21_V_per_m2": -3.0, "asymmetry": 0.16, "Vzz_axis": "along b (along its bonds to Cs and K)", "isotope": "79Br", "quadrupole_coupling_size_MHz": 22.4, "highest_NQR_line_MHz": 11.3}}}, "ground_state": {"method": "r²SCAN+rVV10", "program": "dft", "energy_above_hull_meV_per_atom": 27, "magnetic_order": "none"}, "notes_on_the_results": {"notes": ["By Löwdin's projections, Br1's p orbital along the axis of Vzz holds 1.90 electrons, and the two across it 1.88 each on average; Br2's p orbital along the axis of Vzz holds 1.89 electrons, and the two across it 1.91 each on average. These counts move charge from anions to cations, so they compare only between sites with like neighbours, and to about 0.03 electron. In our tests an imbalance of under 0.2 electron followed the gradient poorly.", "Where the asymmetry is near 1, Vzz's sign and axis say little."]}, "run_times": {"this_property": ["r²SCAN+rVV10 single point with electric field gradients (8 atoms, 120 k-points): 22 s on 4 vCPUs (Intel Xeon).", "r²SCAN+rVV10 single point (8 atoms, 120 k-points): 15 s on 4 vCPUs (Intel Xeon).", "Together these used 2.5 vCPU-minutes."]}}